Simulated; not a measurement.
{"formula": "Ag2W2O7", "space_group": "P-1", "property": "elastic stiffness", "method": {"name": "r²SCAN, from the stresses under strains of about 1% with the atoms relaxed, at 0 K", "program": "dft", "known_error": "In our tests of r²SCAN on semiconductors and insulators without moments, the bulk modulus was typically 6% from the measured one (167 crystals), and the shear modulus 4%, mostly too high (57)."}, "notes": ["The constants are the independent ones, in Voigt's notation, with x along a and y in the plane of a and b.", "The first three moduli are a polycrystal's, as Hill's means of Reuss's and Voigt's bounds, and they give the sound speeds and the Debye temperature. The hydrostatic bulk modulus is a single crystal's, in the limit of zero pressure. The minimum conductivity is Cahill's estimate of what vibrations alone would carry in the same solid fully disordered, at high temperature, and isn't the crystal's.", "An elastically stable crystal can still have unstable vibrations.", "The values leave out spin–orbit coupling.", "The remaining notes are on the crystal's structure and ground state.", "r²SCAN puts Cu's and Ag's filled d levels too high, so such a compound's gap is typically 0.8 to 1.5 eV too narrow, and can close."], "caution": "Some of these results are doubtful; see the notes after them.", "structure": {"cell": {"a": 6.014, "b": 7.084, "c": 7.605, "alpha": 72.55, "beta": 85.53, "gamma": 76.52}, "sites": [["Ag", "2i", 0.2212, 0.2132, 0.2452], ["Ag", "2i", 0.2237, 0.835, 0.539], ["W", "2i", 0.2321, 0.2465, 0.7239], ["W", "2i", 0.2254, 0.7906, 0.046], ["O", "2i", 0.0733, 0.7865, 0.2954], ["O", "2i", 0.1075, 0.1426, 1.0018], ["O", "2i", 0.1654, 0.5052, 0.6983], ["O", "2i", 0.2771, 0.5361, 0.0686], ["O", "2i", 0.2987, 0.9016, 0.8046], ["O", "2i", 0.3424, 0.2271, 0.5051], ["O", "2i", 0.482, 0.816, 0.1536]], "relaxed_in": "r²SCAN", "starting_structure": "a measured one from the Crystallography Open Database"}, "values": {"bulk_modulus_GPa": 65.6, "shear_modulus_GPa": 24.4, "young_modulus_GPa": 65.1, "poisson_ratio": 0.33, "elastically_stable": true, "elastic_constants_GPa": {"C11": 165, "C12": 39.6, "C13": 62.6, "C22": 75.0, "C23": 60.4, "C33": 115, "C44": 32.1, "C55": 29.9, "C66": 21.8, "C14": 11.1, "C15": 7.3, "C16": 3.0, "C24": -2.5, "C25": 4.2, "C26": 18.0, "C34": 18.7, "C35": 21.7, "C36": 15.6, "C45": 10.0, "C46": -0.7, "C56": 6.6}, "density_g_per_cm3": 7.68, "hydrostatic_bulk_modulus_GPa": 55.5, "bulk_modulus_bounds_GPa": [55.5, 75.6], "shear_modulus_bounds_GPa": [19.2, 29.6], "universal_anisotropy_index": 3.1, "bulk_over_shear_modulus": 2.69, "young_moduli_along_x_y_z_GPa": [127, 32.1, 44.1], "linear_compressibilities_along_x_y_z_per_TPa": [2.24, 12.9, 2.86], "longitudinal_sound_speed_km_per_s": 3.57, "transverse_sound_speed_km_per_s": 1.78, "mean_sound_speed_km_per_s": 2.0, "debye_temperature_K": 249, "minimum_lattice_thermal_conductivity_W_per_m_K": 0.69}, "ground_state": {"method": "r²SCAN", "program": "dft", "energy_above_hull_meV_per_atom": 0, "magnetic_order": "none"}, "notes_on_the_results": {"notes": ["The crystal is so anisotropic that its polycrystal's moduli are only a rough guide.", "The remaining notes are on the crystal's structure and ground state.", "The crystal's relaxation moved far from the starting structure."]}, "run_times": {"this_property": ["r²SCAN relaxation in a fixed cell for the elastic constants, 10 runs (22 atoms, 72 k-points): from 42 s (4 steps) to 5.4 min (7 steps) on 4 vCPUs, summing to 18 min.", "r²SCAN relaxation in a fixed cell for the elastic constants, 3 runs (22 atoms, 72 k-points): from 19 s (5 steps) to 54 s (6 steps) on 16 vCPUs, summing to 1.9 min.", "Together these used 1.7 vCPU-hours."]}}